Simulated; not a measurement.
{"formula": "KHgRhCl6", "space_group": "P-31c", "property": "lattice thermal conductivity", "of": {"temperature_K": 300}, "method": {"name": "harmonic phonons by finite displacements in r²SCAN+rVV10", "program": "Our DFT code for the forces and phonopy 4.13 for the interpolation, with our own scripts for the force constants and sums", "known_error": "In our tests of r²SCAN, 11 of 136 crystals with a measured structure had an imaginary mode, and in 7 crystals whose lowest mode was at 20i to 73i cm⁻¹, VASP's lay within 9 cm⁻¹ of it."}, "notes": ["The values leave out spin–orbit coupling.", "The remaining notes are on the crystal's structure and ground state.", "In our tests on compounds of Rh, Ir, Pd, Pt or Au with oxygen or a halogen, the gap in r²SCAN+rVV10 was typically 30 to 50% narrower than HSE06's, which may itself be too wide."], "caution": "Some of these results are doubtful; see the notes after them.", "structure": {"cell": {"a": 6.609, "c": 12.903}, "sites": [["K", "2b", 0, 0, 0], ["Hg", "2c", "1/3", "2/3", 0.25], ["Rh", "2d", "2/3", "1/3", 0.25], ["Cl", "12i", 0.0392, 0.3855, 0.6442]], "relaxed_in": "r²SCAN+rVV10", "starting_structure": "a calculated one from the Alexandria database"}, "values": {"conductivity_W_per_m_K": null}, "ground_state": {"method": "r²SCAN+rVV10", "program": "our DFT code", "energy_above_hull_meV_per_atom": 32, "magnetic_order": "none"}, "notes_on_the_results": {"notes": ["No conductivity was calculated, since the Boltzmann equation needs every phonon to be real.", "There are imaginary modes at 2 of the 4 wavevectors that were calculated. The lowest calculated mode is 11i cm⁻¹ at M. It has 61% of its kinetic energy on Cl, 27% on Hg and 12% on Rh. Cl moves furthest. So the crystal would probably distort at 0 K, unless zero-point motion prevents it. Heat can make such a structure stable, which harmonic phonons can't show."]}, "run_times": {"this_property": ["Our DFT code, r²SCAN+rVV10 single point, 48 runs: from 19 s (18 atoms, 96 k-points) to 2.9 min (36 atoms, 48 k-points) on 16 vCPUs (Intel Xeon), summing to 49 min.", "Our DFT code, r²SCAN DFPT permittivity and Born charges with their ground state (18 atoms, 48 k-points, further k-points of its own for the field's response): 21 s on 16 vCPUs (Intel Xeon).", "phonopy, phonon spectrum and thermal properties from given force constants (18 atoms): 11 s on 4 vCPUs (Intel Xeon).", "phonopy, phonon density of states from given force constants (18 atoms): 4 s on 4 vCPUs (Intel Xeon).", "Together these used 13 vCPU-hours."]}}